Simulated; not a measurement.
{"formula": "Au5In3", "space_group": "Cmcm", "property": "Bader charges", "method": {"name": "r²SCAN, with Bader's analysis of the density", "program": "our DFT code", "known_error": "In our tests on over 100 crystals, our DFT code's and VASP's mean charges of an element differed by 0.01 e in the median, and by about 0.3 e at most, in perchlorates, where our DFT code's match a calculation with all the electrons."}, "notes": ["Sites are numbered by element in the order of the structure's list, and are given only where an element's atoms differ by 0.05 e or more.", "A Bader charge is not an oxidation state: in a salt it's usually smaller, and in an alloy it also counts how the atoms share the space.", "Our own script averages the atoms' charges, and gives any maximum of the density on a bond between two like atoms of a non-metal or metalloid to those atoms.", "Electrons between the atoms, as in an electride, count as an atom's unless the density has a maximum there.", "The values leave out spin–orbit coupling."], "structure": {"cell": {"a": 8.154, "b": 7.56, "c": 10.591}, "sites": [["Au", "4c", 0, 0.0867, 0.25], ["Au", "8f", 0, 0.3097, 0.0222], ["Au", "8g", 0.1923, 0.4045, 0.25], ["In", "4c", 0, 0.7173, 0.25], ["In", "8e", 0.1957, 0, 0]], "relaxed_in": "r²SCAN", "starting_structure": "a calculated one from the Alexandria database"}, "values": {"mean_charges_e": {"Au": -0.49, "In": 0.82}, "charges_of_unlike_sites_e": {"Au1": -0.33, "Au2": -0.61, "Au3": -0.45}, "mean_basin_volumes_Å3": {"Au": 22.0, "In": 17.7}}, "ground_state": {"method": "r²SCAN", "program": "our DFT code", "energy_above_hull_meV_per_atom": 32, "magnetic_order": "none"}, "run_times": {"this_property": ["Our DFT code, r²SCAN single point with Bader charges (16 atoms, 288 k-points): 34 s on 16 vCPUs (Intel Xeon)."]}}